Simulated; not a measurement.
{"formula": "Mg4HgS5", "space_group": "R3m", "property": "point defect", "of": {"defect": "Mg on Hg's site"}, "method": {"name": "HSE06 supercell at one k-point, with the atoms held where r²SCAN left them after a search in PBEsol, and corrected for its size", "program": "VASP 6.6.1, with our DFT code for the band gap and the permittivities, and pydefect 0.10.1 for the correction"}, "notes": ["Charges from +2 to −2 were calculated, in a supercell of 70 atoms whose images lie 10.7 Å apart. There, at one mean-value k-point, away from Γ, VASP relaxed 18 defect structures with PBEsol, and then, with r²SCAN, the best at each charge that the defect held. A relaxation stops, often at its first step in the second functional, once it is predicted to gain under 4 meV more in the first or 8 meV in the second, and that gain is counted. One that runs out of steps may have up to 50 meV left. The size correction (after Kumagai and Oba) uses a static permittivity of 7.3 to 8.7 by axis.", "An electron that might trap itself beside it wasn't sought. Only the nearest neighbours are listed, so longer bonds may be left out.", "The remaining notes are on the crystal's structure and ground state.", "The gap in r²SCAN is typically 20 to 30% too narrow, by our tests."], "structure": {"cell": {"a": 4.044, "c": 49.432}, "sites": [["Mg", "3a", 0, 0, 0], ["Mg", "3a", 0, 0, 0.1969], ["Mg", "3a", 0, 0, 0.3988], ["Mg", "3a", 0, 0, 0.7978], ["Hg", "3a", 0, 0, 0.597], ["S", "3a", 0, 0, 0.1472], ["S", "3a", 0, 0, 0.3492], ["S", "3a", 0, 0, 0.5454], ["S", "3a", 0, 0, 0.7482], ["S", "3a", 0, 0, 0.9505]], "relaxed_in": "r²SCAN", "starting_structure": "a calculated one from the Alexandria database"}, "values": {"host_band_gap_eV": 2.28, "stable_charges": [0], "transition_levels": []}, "ground_state": {"method": "r²SCAN", "program": "our DFT code", "energy_above_hull_meV_per_atom": 38, "magnetic_order": "none"}, "notes_on_the_results": {"notes": ["VASP then ran HSE06 on one of the defect's structures and on the perfect cell, with the atoms held. Those are the states that were stable in r²SCAN or might become so, and the hybrid hasn't tested any other charge. The valence-band top is the perfect cell's highest level, moved by r²SCAN's step from its k-point to the true top, and the gap of 2.3 eV is HSE06's by our DFT code. These values leave out spin–orbit coupling, which narrows the ground state's gap by 0.03 eV.", "The defect is neutral at every Fermi level, with no level found in the gap. No positive state was found to be stable in the gap. No negative state was found to be stable in the gap.", "Counting from the valence-band top, the study from r²SCAN's energies, in the same gap, has no level in the gap.", "At a charge of 0, it has 4 S at 2.41 to 2.45 Å, where Hg had 4 S at 2.54 Å."], "on_the_method": {"known_error": "This sort of defect wasn't checked systematically, but donors' levels deeper than 0.1 eV were 0.3 eV from measured ones on average, and anion vacancies' 0.5 eV."}}, "run_times": {"this_property": ["Our DFT code, r²SCAN single point (10 atoms, 49 k-points): 8 s on 4 vCPUs (AMD EPYC).", "Our DFT code, HSE06 single point (10 atoms, 49 k-points): 19 s on 16 vCPUs (Intel Xeon).", "Our DFT code, r²SCAN single point with band energies (10 atoms, 100 k-points, bands at 4 k-points): 6 s on 4 vCPUs (AMD EPYC).", "Our DFT code, r²SCAN DFPT Γ-point phonons, permittivity and Born charges with their ground state (10 atoms, 100 k-points, further k-points of its own for the field's response): 55 s on 16 vCPUs (AMD EPYC).", "pydefect, finite-size charge corrections, 22 runs: 1 to 5 s each on 4 vCPUs (AMD EPYC), summing to 65 s.", "Its runs, timed or not, include those on the perfect crystal, and the semilocal search for the defect's structures."]}}